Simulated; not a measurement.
{"formula": "Zr6Co5Rh", "space_group": "Cmmm", "property": "Bader charges", "method": {"name": "r²SCAN, with Bader's analysis of the density", "program": "our DFT code", "known_error": "In our tests on over 100 crystals, our DFT code's and VASP's mean charges of an element differed by 0.01 e in the median, and by about 0.3 e at most, in perchlorates, where our DFT code's match a calculation with all the electrons."}, "notes": ["Sites are numbered by element in the order of the structure's list, and are given only where an element's atoms differ by 0.05 e or more.", "A Bader charge is not an oxidation state: in a salt it's usually smaller, and in an alloy it also counts how the atoms share the space.", "Our own script averages the atoms' charges, and gives any maximum of the density on a bond between two like atoms of a non-metal or metalloid to those atoms.", "Electrons between the atoms, as in an electride, count as an atom's unless the density has a maximum there.", "The remaining notes are on the crystal's structure and ground state.", "r²SCAN puts the magnetic metals Cr, Fe and Co too low in energy beside many of their compounds, so one that has been made can seem unstable, most of all where that element is among its competing phases.", "r²SCAN can give a metal moments that are too large, or that the real one lacks, and can choose the wrong order."], "structure": {"cell": {"a": 4.555, "b": 13.682, "c": 6.455}, "sites": [["Zr", "4k", 0, 0, 0.2454], ["Zr", "8n", 0, 0.3314, 0.2482], ["Co", "2b", 0.5, 0, 0], ["Co", "4i", 0, 0.1655, 0], ["Co", "4j", 0, 0.1671, 0.5], ["Rh", "2c", 0.5, 0, 0.5]], "relaxed_in": "r²SCAN", "starting_structure": "a calculated one from the Alexandria database"}, "values": {"mean_charges_e": {"Zr": 1.39, "Co": -1.28, "Rh": -1.91}, "charges_of_unlike_sites_e": {"Co1": -1.23, "Co2": -1.38, "Co3": -1.21}, "mean_basin_volumes_Å3": {"Zr": 14.3, "Co": 18.4, "Rh": 23.1}}, "ground_state": {"method": "r²SCAN", "program": "our DFT code", "energy_above_hull_meV_per_atom": 9, "magnetic_order": "ferromagnetic"}, "run_times": {"this_property": ["Our DFT code, r²SCAN single point with Bader charges (12 atoms, 432 k-points, spin-polarised): 54 s on 16 vCPUs (AMD EPYC)."]}}